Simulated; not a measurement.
{"title": "N (adatom) + Si (top layer) → N (top layer) + Si (adatom), on Si(001)-2×1, strained by −3.0% in its plane, with its path", "sort": "an adatom's exchange into the top layer", "process": "epitaxy on Si from the vapour, or its doping, pretreatment or contamination", "equation": "N (adatom) + Si (top layer) → N (top layer) + Si (adatom)", "surface": "Si(001)-2×1, strained by −3.0% in its plane: rows of dimers, eight to a cell. It is clean. Before the step it holds one adatom, in the lowest place that was found outside the top layer. The displaced atom ends wherever the lowest path that was found leaves it, which needn't be its own lowest place.", "series": [{"series": "an adatom's exchange into the top layer, as the dopant changes (crystal: Si; face: (001)-2×1; cover: none; strain: strained by −3.0% in its plane)", "what_changes": "the dopant", "here": "N"}, {"series": "an adatom's exchange into the top layer, as the strain changes (dopant: N; crystal: Si; face: (001)-2×1; cover: none)", "what_changes": "the strain", "here": "strained by −3.0% in its plane"}], "method": {"slab": "The slab has 7 atomic layers, and was built, before its strain, at the bulk's r²SCAN+rVV10 lattice constants. Its lowest two layers are held, as is the underside's ending of H. The top's reconstruction and cover were chosen, and weren't tested against others. For this record DFT relaxed all but the 64 held atoms of the slab's 145 (Si₁₁₂NH₃₂), in a periodic cell of 14.91 by 14.91 Å at 90° (2.22 nm²) that is 25 Å high.", "dft": "Plane-wave PAW DFT in our DFT code, with a cutoff of 510 eV (around which the plane waves fade out), the single k-point (0.25, 0.25), Gaussian smearing of 0.02 eV and a dipole correction. Structures were converged on r²SCAN+rVV10's own forces, to 0.03 eV/Å unless a doubt says otherwise, by our optimiser, in which a learned potential only chooses the next point. Each energy is then a single point with a search for lower electronic states, magnetic ones included. The values in HSE06-D3(BJ), rev-vdW-DF2 and RPBE are such single points on r²SCAN+rVV10's structures, and not those methods' own minima or saddles. RPBE has no dispersion term, so can put a state that dispersion binds, as it does a large adsorbed molecule, far too high.", "search": "Paths were searched with the potential PET-MAD (PET-MAD-S 1.6, learned from r²SCAN without spin), with D3(BJ) added. It relaxed 32 chains of images to 8 given ends, and found 31 paths, repeats included. 4 of the lowest paths were then tried in DFT. The record gives one that runs downhill from the gas if there is one, and otherwise the lowest, preferring those without side reactions. Each saddle has a negative curvature in DFT, and was followed down on both sides. A lower path, or another reaction altogether, may exist.", "zero_point_terms": "They are harmonic, from the vibrations of 5 atoms at and around the reacting bonds, with all the others held. Each is for r²SCAN+rVV10's own states, and needn't suit a method whose value is between others. ", "warnings": "The optimiser's points go through the program's interface for dynamics, which can warn of a trajectory's energy whenever the search jumps to an unrelated structure. A real change of electronic state at a given structure shows against its single point, and is then listed as a doubt."}, "known_errors": ["This sort of step hasn't been checked against measurements. Where 17 of our saddles' energies from the gas were set against experiments, mostly for small molecules on silicon and metals, r²SCAN+rVV10 was off by 0.38 eV on average (70% of their mean size), and too low in 16. On the same structures the error was 0.30 eV (55%) in rev-vdW-DF2, 0.28 eV (51%) in RPBE.", "In 94 random steps of this kind, a second search with two to four times the tries found a path more than 0.1 eV lower, or one with no barrier, in 6, where barriers averaged 1.0 eV. Six slower ones hadn't ended, and neither search can find a mechanism that wasn't among its routes.", "On our structures, mostly of non-metals, VASP's single points repeated 133 of r²SCAN+rVV10's barriers to 0.008 eV on average (1% of their mean size), and 159 reaction energies to 0.012 eV (1%). A finer k-mesh moved such values by under 0.01 eV on average (under 1%), and by 0.17 eV at most.", "Energies are electronic ones, extrapolated to no smearing, with no zero-point, thermal or entropy terms and no spin–orbit coupling. They hold for this slab and coverage, and the slab's size wasn't varied for this case."], "doubts": ["Some of these results are doubtful; see the notes after them."], "reacting_bonds": {"site_and_mechanism": "the N adatom takes a top Si atom's place, and pushes it out onto the surface"}, "outcome": "5 saddles were found on the path.", "values": [{"quantity": "barrier", "definition": "The energy of saddle 3 less that of the surface before the step. It's the path's largest rise from a minimum to a later saddle.", "eV": {"r²SCAN+rVV10": 1.0, "HSE06-D3(BJ)": 1.05, "rev-vdW-DF2": 0.78, "RPBE": 0.86}, "agreement": "The slab's 3 methods with dispersion span 0.27 eV, or 27% of r²SCAN+rVV10's value.", "zero_point_term_to_add_eV": {"r²SCAN+rVV10": -0.03}}, {"quantity": "reverse barrier", "definition": "The energy of saddle 3 less that of the path's end. It's the largest such rise on the way back from the path's end.", "eV": {"r²SCAN+rVV10": 0.97, "HSE06-D3(BJ)": 0.93, "rev-vdW-DF2": 0.87, "RPBE": 0.87}, "agreement": "The slab's 3 methods with dispersion span 0.10 eV, or 10% of r²SCAN+rVV10's value.", "zero_point_term_to_add_eV": {"r²SCAN+rVV10": -0.03}}, {"quantity": "reaction energy", "definition": "The energy of the path's end less that of the surface before the step. It's negative where the step releases energy. The product is the minimum in which this path ends, and may not be the lowest.", "eV": {"r²SCAN+rVV10": 0.03, "HSE06-D3(BJ)": 0.12, "rev-vdW-DF2": -0.08, "RPBE": -0.01}, "agreement": "The slab's 3 methods with dispersion disagree on the sign, and span 0.20 eV.", "zero_point_term_to_add_eV": {"r²SCAN+rVV10": -0.01}}, {"quantity": "reaction energy to the lowest product found", "definition": "The same equation's energy, to the lowest product found, which DFT relaxed from a like state that this or another case had reached on the same face. This case's series take this value. In it Si11 is bonded to Si12, Si16 and Si28; N145 is bonded to Si27, Si12 and Si23.", "eV": {"r²SCAN+rVV10": -0.94, "HSE06-D3(BJ)": -0.88, "rev-vdW-DF2": -0.88, "RPBE": -0.87}, "agreement": "The slab's 3 methods with dispersion agree on the sign, and span 0.06 eV, or 6% of r²SCAN+rVV10's value. RPBE, without dispersion, has the same sign as r²SCAN+rVV10."}], "rate_constants": {"about": "log₁₀ of rates in s⁻¹ over one saddle at one site, by harmonic transition-state theory. Each takes its method's energies, and r²SCAN+rVV10's quantum vibrations of the atoms that the zero-point terms cover, with those under 50 cm⁻¹ raised to that. The spread is that of the methods with dispersion. It isn't the whole error, since tunnelling, other paths, anharmonic motion and the other atoms' entropy are left out. None is given where a barrier is too low for the theory, or from a molecule that the method binds by under 3kT. They haven't been checked against measurements, and aren't rates of growth or etching.", "tables": [{"of": "From the surface before the step over saddle 3.", "rates": [{"celsius": 400, "log10_per_second": {"r²SCAN+rVV10": 5.5, "HSE06-D3(BJ)": 5.1, "rev-vdW-DF2": 7.1, "RPBE": 6.6}, "spread_in_decades": 2.0}, {"celsius": 600, "log10_per_second": {"r²SCAN+rVV10": 7.2, "HSE06-D3(BJ)": 6.9, "rev-vdW-DF2": 8.4, "RPBE": 8.0}, "spread_in_decades": 1.5}, {"celsius": 800, "log10_per_second": {"r²SCAN+rVV10": 8.3, "HSE06-D3(BJ)": 8.0, "rev-vdW-DF2": 9.3, "RPBE": 8.9}, "spread_in_decades": 1.3}, {"celsius": 1000, "log10_per_second": {"r²SCAN+rVV10": 9.0, "HSE06-D3(BJ)": 8.8, "rev-vdW-DF2": 9.9, "RPBE": 9.6}, "spread_in_decades": 1.1}]}, {"of": "Backwards from the path's end over saddle 3. ", "rates": [{"celsius": 400, "log10_per_second": {"r²SCAN+rVV10": 5.9, "HSE06-D3(BJ)": 6.2, "rev-vdW-DF2": 6.7, "RPBE": 6.6}, "spread_in_decades": 0.8}, {"celsius": 600, "log10_per_second": {"r²SCAN+rVV10": 7.5, "HSE06-D3(BJ)": 7.8, "rev-vdW-DF2": 8.1, "RPBE": 8.1}, "spread_in_decades": 0.6}, {"celsius": 800, "log10_per_second": {"r²SCAN+rVV10": 8.6, "HSE06-D3(BJ)": 8.8, "rev-vdW-DF2": 9.1, "RPBE": 9.0}, "spread_in_decades": 0.5}, {"celsius": 1000, "log10_per_second": {"r²SCAN+rVV10": 9.3, "HSE06-D3(BJ)": 9.4, "rev-vdW-DF2": 9.7, "RPBE": 9.7}, "spread_in_decades": 0.4}]}]}, "notes": ["HSE06-D3(BJ)'s values are less sure, since the program warned of the surface before the step, saddle 1, saddle 2, saddle 3, saddle 4, saddle 5 and the path's end (dispersion reference change)."], "states": {"about": "All of these are r²SCAN+rVV10's, unless a key names another method. An atom's number is its place in the cell, and a bonded neighbour is any atom within about 1.3 times the sum of the covalent radii, which at a saddle can be a mere contact. Energies count from the surface before the step, with any arriving gas far away. An imaginary wavenumber is from DFT's curvature along a direction that the optimiser's model gave, so its size is a lower limit. Bader's charges are left out where their basins were doubtful, and on a slab with covalent bonds between like atoms, where their signs can mislead. Löwdin's are on another scale, and are too positive by the electrons that their orbitals miss, as their mean shows. Atoms' moments are Hirshfeld's. A slab's gap and edges are those of the whole thin slab at its k-points, surface states and underside included, so they aren't the material's own. Those points omit Γ, so they can overstate even the slab's gap, and serve only to compare states. The dipole is the whole cell's, and is positive where its positive end is on top.", "in_order": [{"state": "the surface before the step", "is": "a minimum", "energy_eV": 0.0, "bonded_neighbours_Å": {"N145": "Si16 1.63, Si15 1.67", "Si15": "N145 1.67, Si31 2.35, Si27 2.35"}, "loewdin_charges_e": {"N145": -0.89, "Si15": 0.58, "mean of all atoms": 0.04}, "moments_muB": {"cell": 1.0, "Si15": 0.48}, "gap_eV": {"r²SCAN+rVV10": 0.54, "HSE06-D3(BJ)": 0.86}, "band_edges_from_the_vacuum_eV": {"r²SCAN+rVV10": {"highest_filled": -5.14, "lowest_empty": -4.6}, "HSE06-D3(BJ)": {"highest_filled": -5.26, "lowest_empty": -4.4}}, "dipole_e_Å": -0.34}, {"state": "the path's start", "is": "a minimum", "energy_eV": 0.0}, {"state": "saddle 1", "is": "a saddle", "energy_eV": 0.73, "imaginary_wavenumber_per_cm": 213, "bonded_neighbours_Å": {"N145": "Si16 1.67, Si15 1.73, Si27 2.16", "Si15": "N145 1.73, Si27 2.35, Si31 2.39"}, "loewdin_charges_e": {"N145": -0.83, "Si15": 0.4, "mean of all atoms": 0.04}, "moments_muB": {"cell": 1.0, "Si15": 0.3, "Si16": 0.17}, "gap_eV": {"r²SCAN+rVV10": 0.52, "HSE06-D3(BJ)": 0.85}, "dipole_e_Å": -0.24, "other_bonds_since_the_reactants": "Si27–N145 formed"}, {"state": "intermediate 1", "is": "a minimum", "energy_eV": 0.67, "other_bonds_since_the_reactants": "Si27–N145 formed"}, {"state": "saddle 2", "is": "a saddle", "energy_eV": 0.86, "imaginary_wavenumber_per_cm": 82, "bonded_neighbours_Å": {"N145": "Si16 1.73, Si27 1.77, Si15 1.80", "Si15": "N145 1.80, Si31 2.42"}, "loewdin_charges_e": {"N145": -0.87, "Si15": 0.3, "mean of all atoms": 0.04}, "moments_muB": {"cell": 1.0, "Si15": 0.33, "Si16": 0.22}, "gap_eV": {"r²SCAN+rVV10": 0.5, "HSE06-D3(BJ)": 0.75}, "dipole_e_Å": -0.32, "other_bonds_since_the_reactants": "Si27–N145 formed, and Si15–Si27 parted"}, {"state": "intermediate 2", "is": "a minimum", "energy_eV": 0.86, "other_bonds_since_the_reactants": "Si27–N145 formed, and Si15–Si27 parted"}, {"state": "saddle 3", "is": "a saddle", "energy_eV": 1.0, "imaginary_wavenumber_per_cm": 162, "bonded_neighbours_Å": {"N145": "Si27 1.73, Si15 1.75, Si16 1.85", "Si15": "N145 1.75, Si16 2.39, Si31 2.51"}, "loewdin_charges_e": {"N145": -0.85, "Si15": 0.37, "mean of all atoms": 0.04}, "moments_muB": {"cell": 1.0, "Si15": 0.28, "Si31": 0.18, "N145": 0.14}, "gap_eV": {"r²SCAN+rVV10": 0.33, "HSE06-D3(BJ)": 0.69}, "dipole_e_Å": -0.26, "other_bonds_since_the_reactants": "Si27–N145 formed, and Si15–Si27 parted"}, {"state": "intermediate 3", "is": "a minimum", "energy_eV": 0.2, "other_bonds_since_the_reactants": "Si3–Si15, Si15–Si16, Si27–N145 and Si31–N145 formed, and Si15–Si27 parted"}, {"state": "saddle 4", "is": "a saddle", "energy_eV": 0.28, "imaginary_wavenumber_per_cm": 98, "bonded_neighbours_Å": {"N145": "Si27 1.78, Si31 1.80, Si15 1.85", "Si15": "N145 1.85, Si16 2.41, Si3 2.74"}, "loewdin_charges_e": {"N145": -0.84, "Si15": 0.36, "mean of all atoms": 0.04}, "moments_muB": {"cell": 1.0, "Si3": 0.27, "Si15": 0.27}, "gap_eV": {"r²SCAN+rVV10": 0.41, "HSE06-D3(BJ)": 0.74}, "dipole_e_Å": -0.28, "other_bonds_since_the_reactants": "Si3–Si15, Si27–N145 and Si31–N145 formed, and Si15–Si27 and Si16–N145 parted"}, {"state": "intermediate 4", "is": "a minimum", "energy_eV": 0.02, "other_bonds_since_the_reactants": "Si3–Si15, Si27–N145 and Si31–N145 formed, and Si15–Si27 and Si16–N145 parted"}, {"state": "saddle 5", "is": "a saddle", "energy_eV": 0.18, "imaginary_wavenumber_per_cm": 249, "bonded_neighbours_Å": {"N145": "Si15 1.75, Si27 1.78, Si31 1.80", "Si15": "N145 1.75, Si16 2.40, Si3 2.58"}, "loewdin_charges_e": {"N145": -0.87, "Si15": 0.57, "mean of all atoms": 0.04}, "moments_muB": {"cell": 1.0, "Si16": 0.27, "Si4": 0.25}, "gap_eV": {"r²SCAN+rVV10": 0.28, "HSE06-D3(BJ)": 0.51}, "dipole_e_Å": -0.25, "other_bonds_since_the_reactants": "Si3–Si15, Si27–N145 and Si31–N145 formed, and Si15–Si27 and Si16–N145 parted"}, {"state": "the path's end", "is": "a minimum", "energy_eV": 0.03, "bonded_neighbours_Å": {"N145": "Si15 1.74, Si27 1.78, Si31 1.81", "Si15": "N145 1.74, Si16 2.40, Si3 2.57"}, "loewdin_charges_e": {"N145": -0.88, "Si15": 0.61, "mean of all atoms": 0.04}, "moments_muB": {"cell": 1.0, "Si4": 0.53}, "gap_eV": {"r²SCAN+rVV10": 0.66, "HSE06-D3(BJ)": 0.99}, "dipole_e_Å": -0.23, "other_bonds_since_the_reactants": "Si3–Si15, Si27–N145 and Si31–N145 formed, and Si15–Si27 and Si16–N145 parted"}]}, "structures": {"about": "Positions in Å of the reacting groups and the atoms that hold them, with the vacuum along +z. The slab is periodic in its plane, so two bonded atoms may be printed a cell apart. The minima and saddles are r²SCAN+rVV10's.", "the path's start": "Si3 8.47 14.95 14.74; Si15 7.84 11.18 15.37; Si16 10.65 11.19 14.99; Si27 7.48 9.34 13.96; Si31 7.48 13.03 13.96; N145 9.38 11.19 16.01", "saddle 1": "Si3 8.46 15.08 14.70; Si15 7.37 11.42 15.49; Si16 10.52 11.07 14.81; Si27 7.61 9.52 14.14; Si31 7.46 13.18 13.88; N145 8.95 10.75 15.29", "saddle 2": "Si3 8.45 15.09 14.64; Si15 7.82 11.93 15.92; Si16 10.25 11.03 14.74; Si27 7.77 9.40 13.93; Si31 7.41 13.20 13.89; N145 8.56 10.68 14.87", "saddle 3": "Si3 8.59 15.11 14.70; Si15 8.06 11.92 15.96; Si16 10.13 11.13 15.05; Si27 7.67 9.39 13.84; Si31 7.52 13.24 13.90; N145 8.36 10.70 14.74", "saddle 4": "Si3 8.42 14.55 15.06; Si15 8.34 12.05 16.19; Si16 10.35 11.33 15.06; Si27 7.56 9.67 13.92; Si31 7.60 12.84 13.64; N145 7.87 11.31 14.56", "saddle 5": "Si3 8.40 14.55 15.01; Si15 8.82 12.11 15.75; Si16 11.06 11.29 15.56; Si27 7.57 9.70 13.94; Si31 7.53 12.82 13.61; N145 7.73 11.34 14.61", "the path's end": "Si3 8.24 14.51 15.15; Si15 8.88 12.08 15.68; Si16 11.15 11.30 15.65; Si27 7.55 9.71 13.94; Si31 7.52 12.85 13.62; N145 7.72 11.35 14.60"}, "notes_on_the_results": {"doubts": ["The program warned of the lowest product in HSE06-D3(BJ) (dispersion reference change)."]}, "run_times": ["relaxations with the learned potential PET-MAD and D3(BJ), 5 runs (145 atoms): 81 to 199 s each on 8 vCPUs (AMD EPYC, Intel Xeon).", "r²SCAN+rVV10 relaxation in our DFT code, with the learned potential PET-MAD choosing the steps, 6 runs (145 atoms): 152 to 619 s each on 16 vCPUs (AMD EPYC, Intel Xeon).", "r²SCAN+rVV10 single point in our DFT code, with a search for lower electronic states, 17 runs (145 atoms): 168 to 814 s each on 16 vCPUs (AMD EPYC, Intel Xeon).", "search for the step's paths with the learned potential PET-MAD and D3(BJ) (145 atoms): 6,515 s on 16 vCPUs (AMD EPYC).", "r²SCAN+rVV10 search for saddles and their ends in our DFT code, with the learned potential PET-MAD choosing the steps (145 atoms): 29,704 s on 16 vCPUs (Intel Xeon 6975P-C).", "rev-vdW-DF2 single point in our DFT code, with a search for lower electronic states, 2 runs (145 atoms): 136 to 216 s each on 16 vCPUs (AMD EPYC, Intel Xeon).", "RPBE single point in our DFT code, with a search for lower electronic states, 2 runs (145 atoms): 114 to 177 s each on 16 vCPUs (AMD EPYC, Intel Xeon).", "HSE06-D3(BJ) single point in our DFT code, with a search for lower electronic states (145 atoms): 24 s on one H100.", "HSE06-D3(BJ) single point in our DFT code, with a search for lower electronic states (145 atoms): 780 s on 16 vCPUs (Intel Xeon).", "rev-vdW-DF2 single points on 6 structures in our DFT code, with a search for lower electronic states (145 atoms): 3,128 s on 16 vCPUs (Intel Xeon).", "RPBE single points on 6 structures in our DFT code, with a search for lower electronic states (145 atoms): 767 s on 16 vCPUs (AMD EPYC).", "HSE06-D3(BJ) single points on 6 structures in our DFT code, with a search for lower electronic states (145 atoms): 4,779 s on 16 vCPUs (AMD EPYC).", "r²SCAN+rVV10 force constants by finite differences in our DFT code, 7 runs (145 atoms): 993 to 2,285 s each on 16 vCPUs (AMD EPYC, Intel Xeon)."]}